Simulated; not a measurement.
{"formula": "Rb4Br3Cl", "space_group": "Pm-3m", "property": "relaxed structure and formation energy", "method": {"name": "r²SCAN+rVV10", "program": "dft"}, "notes": ["A learned potential took the relaxation's first steps, and DFT finished it. No distortion of lower symmetry was looked for, except any that an order of spins or orbitals brings, so the crystal may be unstable against one.", "The hull is built from a list of measured and predicted phases of these elements, in the same method. Most of those were relaxed by a learned potential and then loosely by DFT, which in a few left the potential's cell as it was.", "A label such as Rb1 counts that element's sites, in the structure's order.", "The formation energy is relative to bcc Rb, solid Br₂ and Cl₂ molecules.", "The gap of a halide in r²SCAN+rVV10 is typically 25 to 35% too narrow, by our tests."], "structure": {"cell": {"a": 6.78}, "sites": [["Rb", "1a", 0, 0, 0], ["Rb", "3c", 0, 0.5, 0.5], ["Br", "3d", 0.5, 0, 0], ["Cl", "1b", 0.5, 0.5, 0.5]], "relaxed_in": "r²SCAN+rVV10", "before_relaxation": {"source": "a calculated one from the Open Quantum Materials Database", "space_group": "Pm", "cell": {"a": 6.914, "b": 6.912, "c": 6.915, "beta": 90}, "sites": [["Rb", "1a", 0, 0, 0], ["Rb", "1a", 0.4999, 0, 0.4889], ["Rb", "1b", 0.0152, 0.5, 0.5], ["Rb", "1b", 0.5152, 0.5, 0.989], ["Br", "1a", 0.4998, 0, 0.9886], ["Br", "1a", 0.9998, 0, 0.5002], ["Br", "1b", 0.5153, 0.5, 0.4886], ["Cl", "1b", 0.0151, 0.5, 0.0002]]}}, "values": {"formation_energy_eV_per_atom": -2.048, "energy_above_hull_meV_per_atom": 11, "cohesive_energy_eV_per_atom": 3.18, "band_gap_eV": 4.98, "gap_is_direct": true, "least_direct_gap_eV": 4.98, "density_g_per_cm3": 3.29, "volume_Å3_per_atom": 38.96, "magnetic_order": "none", "dimensions_of_bonding": 3, "is_polar": false, "nearest_neighbours_Å": {"Rb–Br": 3.39, "Rb–Cl": 3.39}, "neighbours": {"Rb1": "6 Br at 3.39 Å [RbBr₆ octahedron]", "Rb2": "4 Br at 3.39 Å and 2 Cl at 3.39 Å [RbBr₄Cl₂ octahedron]", "Br": "6 Rb at 3.39 Å", "Cl": "6 Rb at 3.39 Å"}, "lowest_mixture_of_other_formulas": [{"formula": "RbBr", "space_group": "Pm-3m", "share_of_atoms": 0.75, "formation_energy_eV_per_atom": -1.985, "structure_is_from": "the Materials Project"}, {"formula": "RbCl", "space_group": "Pm-3m", "share_of_atoms": 0.25, "formation_energy_eV_per_atom": -2.282, "structure_is_from": "the Materials Project"}], "energy_above_that_mixture_meV_per_atom": 11}, "notes_on_the_results": {"notes": ["The crystal's relaxation began in space group Pm with 8 atoms in the primitive cell, and ended within 0.03 Å of the higher symmetry of space group Pm-3m.", "The RbBr in the mixture lies 3 meV per atom below its usual form, which is in space group Fm-3m (COD 9009737).", "The RbCl in the mixture lies 5 meV per atom below its usual form, which is in space group Fm-3m (COD 9009736).", "Another structure of this formula, one from Alexandria in space group Cmmm, lies 3 meV per atom below the crystal, which counts as a tie, and has nearly the same volume.", "No moments survive from a start with parallel spins.", "The band gap is direct, at Γ."], "on_the_method": {"known_error": "On compounds with a large volume per atom in our tests, it missed measured formation enthalpies by 0.06 eV per atom and volumes by 1.7% on average. Its competing phases and elements may have used any of our builds. Put on one zero, their energies agreed within 0.13 meV per atom in nine of ten, but about one magnetic run in fifty ended in another state."}}, "run_times": {"relaxation_and_ground_state": ["The learned potential PET-MAD, first guess at the structure, which DFT may not use (8 atoms): 11 s on 4 vCPUs (Intel Xeon).", "r²SCAN+rVV10 single point (8 atoms, 36 k-points, spin-polarised): 26 s on 4 vCPUs (Intel Xeon).", "r²SCAN+rVV10 relaxation, 2 runs (8 atoms): 10 s (36 k-points, 5 steps) and 11 s (128 k-points, 2 steps) on 16 vCPUs (Intel Xeon).", "r²SCAN+rVV10 single point with band energies (8 atoms, 36 k-points, bands at 84 k-points): 13 s on 16 vCPUs (Intel Xeon).", "r²SCAN+rVV10 single point with band energies (8 atoms, 36 k-points, bands at 5 k-points): 11 s on 4 vCPUs (Intel Xeon).", "Together these used 12 vCPU-minutes."]}}